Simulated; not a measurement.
{"formula": "CuAsF6", "space_group": "C2/m", "property": "Bader charges", "method": {"name": "r²SCAN, with Bader's analysis of the density", "program": "our DFT code", "known_error": "In our tests on over 100 crystals, our DFT code's and VASP's mean charges of an element differed by 0.01 e in the median, and by about 0.3 e at most, in perchlorates, where our DFT code's match a calculation with all the electrons."}, "notes": ["A Bader charge is not an oxidation state: in a salt it's usually smaller, and in an alloy it also counts how the atoms share the space.", "Our own script averages the atoms' charges, and gives any maximum of the density on a bond between two like atoms of a non-metal or metalloid to those atoms.", "The remaining notes are on the crystal's structure and ground state.", "r²SCAN puts Cu's and Ag's filled d levels too high, so such a compound's gap is typically 1 to 2 eV too narrow, and can close."], "values": {"mean_charges_e": {"Cu": 1.05, "As": 3.1, "F": -0.69}, "mean_basin_volumes_Å3": {"Cu": 11.2, "As": 5.6, "F": 14.6}}, "structure": {"cell": {"a": 9.121, "b": 5.528, "c": 5.29, "beta": 124.75}, "sites": [["Cu", "2a", 0, 0, 0], ["As", "2d", 0, 0.5, 0.5], ["F", "4i", 0.2744, 0, 0.3806], ["F", "8j", 0.051, 0.2734, 0.7756]], "relaxed_in": "r²SCAN", "starting_structure": "a calculated one, made by putting other elements into a structure from the Materials Project or the Crystallography Open Database and relaxing it with the learned potential PET-OMat"}, "ground_state": {"method": "r²SCAN", "program": "our DFT code", "energy_above_hull_meV_per_atom": 98, "magnetic_order": "none"}, "notes_on_the_results": {"notes": ["The basins leave out 5% of the cell, where the density is under 0.001 electrons per bohr³."]}, "run_times": {"this_property": ["Our DFT code, r²SCAN single point with Bader charges (8 atoms, 810 k-points): 12 s on 16 vCPUs (AMD EPYC)."]}}